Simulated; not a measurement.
{"step": "SiF2I* → SiF2* + I*", "face": "C49-TiSi₂(021)", "about": "Part of a network of reactions for the thermal atomic layer deposition of TiSi2 on itself. The slab was cut from the crystal at rev-vdW-DF2's lattice (a = 3.537, b = 13.585, c = 3.572 Å), and is 8.6 Å thick, with its lowest 56% of atoms held and Si outermost. In rev-vdW-DF2 it had the lowest surface energy, by only 0.1%, of 34 endings of 9 low-index faces that aren't polar, each in its smallest cell, at chemical potentials midway between those of the film's equilibria with its two neighbouring solids. In rev-vdW-DF2's tests of this slab with Cl, CO and an adatom, a finer k-mesh than the energies' moved an energy of adsorption by up to 0.010 eV (0.7%), a wider cell (where the site was the same) by 0.01 eV (0.8%), and more held layers by 0.04 eV (3.3%), where the percentages are of those energies' mean size. By rev-vdW-DF2's static energies this ending would take up more Si even at the film's Si-poor limit, so a lone fragment here binds to a face that would probably be partly covered. The solid TiSi2 of a cycle's reactions is the usual form, against which this one's static energy is -0.015 eV an atom in rev-vdW-DF2. The film is taken to be this form of the crystal, though it may grow in another, or be amorphous.", "method": "Plane-wave PAW DFT in our DFT code. rev-vdW-DF2 made the structures and vibrations, from starts that learned potentials proposed, and r²SCAN+rVV10, optB88-vdW and RPBE are single points on those structures. optB88-vdW is close kin to rev-vdW-DF2, so their agreement shows little, and RPBE has no dispersion, so it binds large fragments too weakly. A star marks what is adsorbed. Each fragment is alone in its cell on a clean face, where a film that grows is crowded and rough. Energies are electronic, with no zero-point energy unless they say so. The slab is Ti30Si60, with its lowest 50 atoms held, in a cell of 1.36 nm² by 25 Å, with a dipole correction. Its k-mesh is 2×2 shifted for structures and 3×3 for energies, which are extrapolated from a Gaussian smearing of 0.2 eV. Each energy had a search for lower electronic states. rev-vdW-DF2's also tested for a magnet, and the other methods have spin only where it found one. Wavenumbers are with the slab held still, so by the reduced mass the stretch of a bond to one of its atoms is too low, by up to about half where that atom is much the lighter. Reactants and products are each at their lowest found, and apart, from runs that aren't among those timed here. Atoms count as bonded within 1.22 times the sum of their covalent radii plus 0.1 Å, and hollows of different stacking aren't told apart.", "search": "The learned potential PET-MAD began 18 scans and 40 guesses with the bonds half made, and refined the lowest, which it also tried at 24 other places. Another learned potential climbed from 32 copies of the lowest tops. DFT tried 3 of the lowest paths, and a lower one may exist. Moves between sites and conformers are taken to be faster than the step. One calculator jumped between all these structures, which is the likely cause of any warning on its trajectory's energy.", "known_errors": ["Against 15 barriers of small molecules on Ru, Rh, Ir and NiAl, derived from measurements (three are those of functionals that match molecular beams, one of them RPBE), the mean absolute error was 0.41 eV (46% of the mean size) in rev-vdW-DF2, 0.50 (55%) in r²SCAN+rVV10, 0.35 (39%) in optB88-vdW and 0.16 (18%) in RPBE. On average rev-vdW-DF2 put the 7 from the gas 0.56 eV (77%) too low, the 5 splittings on the surface 0.29 eV (31%) too low and the 3 recombinations 0.28 eV (22%) too high. In rev-vdW-DF2, 29 differences between them of over 0.2 eV (0.87 on average) were 58% off, and 86% had the right sign. So rev-vdW-DF2 missed our pass mark (0.2 eV and 25%, with differences under 50% off and 85% right in sign). RPBE met it. Trends between faces are barely tested. No measured case had a halogen, a precursor or a large ligand, or was on Mo or a silicide.", "A random 162 steps were searched again on PET-MAD alone, about three times as hard and from another seed. In rev-vdW-DF2 its top was over 0.1 eV lower (about 14% of a typical barrier) in 24, and that much higher in 11. Only 10 of the lower ones were converged saddles that lead to the products, and those were at most 0.5 eV lower.", "As a test of the program alone, VASP made r²SCAN+rVV10 single points on the same structures for 1099 steps of smaller fragments without spin. Its barriers differed from our DFT code's by a mean 0.004 eV (0.6% of their mean size), and by at most 0.03."], "outcome": "The top is a saddle that was converged on DFT's forces, with a negative curvature along its mode. DFT relaxations from its two sides gave the structures before and after it. Those could stop at 0.05 eV/Å, so either may be a shelf and no true minimum. The Si–I distance is already 3.43 Å in the minimum before this saddle, which is past what counts as a bond. ", "reaction_energy_eV": {"rev-vdW-DF2": -0.74, "r²SCAN+rVV10": -0.82, "optB88-vdW": -0.62, "RPBE": -0.54, "range": "0.28 eV, 41% of their mean size (0.20 eV without RPBE)", "signs": "agree"}, "in_rev-vdW-DF2": {"apart": {"SiF2I*": "Si to 1 Si", "SiF2*": "Si to 2 Si", "I*": "I to 1 Si and 1 Ti"}, "along_the_path": {"before": {"eV_against_the_top_on_the_structures_mesh": -0.11, "parting_Si2–I4_Å": 3.43, "bonded": "Si to 2 Si and 1 Ti; I to 1 Si and 2 Ti"}, "top": {"eV_against_the_top_on_the_structures_mesh": 0.0, "parting_Si2–I4_Å": 3.68, "bonded": "Si to 2 Si and 1 Ti; I to 1 Si and 2 Ti"}, "after": {"eV_against_the_top_on_the_structures_mesh": -0.27, "parting_Si2–I4_Å": 4.06, "bonded": "Si to 2 Si and 1 Ti; I to 1 Si and 2 Ti"}}, "at_the_top": {"bonds_to_the_slab_Å": {"Si2–Si(s)": [2.39, 2.63], "Si2–Ti(s)": [2.8], "I4–Si(s)": [2.65], "I4–Ti(s)": [2.92, 2.93]}, "own_bonds_Å": {"F1–Si2": 1.63, "Si2–F3": 1.62}, "bader_charge_e": -0.61, "bader_charges_e": {"F1": -0.86, "Si2": 1.49, "F3": -0.86, "I4": -0.38}, "work_function_eV": {"clean": 4.95, "with_it": 5.03}, "d_band_centre_of_the_bonded_atoms_when_clean_eV": 1.01, "largest_move_of_a_slab_atom_Å": 1.04, "wavenumbers_cm-1": "70i 68 75 93 102 110 147 170 248 377 772 787", "structure_Å": "F1 0.00 0.00 2.19; Si2 0.52 1.23 1.26; F3 0.84 2.25 2.49; I4 2.80 4.12 1.30; Ti(s) -0.35 0.54 -1.30; Si(s) -0.52 3.08 -0.30; Si(s) 2.27 0.70 -0.28; Ti(s) 1.24 5.03 -1.00; Ti(s) 3.93 2.74 -1.01; Si(s) 4.36 5.93 0.16"}}, "doubts": ["Some of these results are doubtful; see the notes after them."], "notes_on_the_results": {"doubts": ["SiF2I* has a pose 0.14 eV lower in rev-vdW-DF2 that counts as broken, though its Si–I distance is only 3.43 Å, so its energy depends on where a bond is taken to end.", "The top moves an atom of the slab by 1.04 Å, so it doesn't simply lie on the face as that was cut."]}, "run_times": ["a search for a fragment's poses with the learned potential PET-MAD (94 atoms): 570 s on 16 vCPUs (AMD EPYC).", "a search for a step's saddles with the learned potential PET-MAD (94 atoms): 874 s on 16 vCPUs (AMD EPYC).", "rev-vdW-DF2 search for a saddle and its ends in our DFT code, with the learned potential PET-MAD choosing the steps, 6 runs (94 atoms): 182 to 1,737 s each on 16 vCPUs (AMD EPYC, Intel Xeon).", "rev-vdW-DF2 relaxation of a slab in our DFT code (90 atoms): 52 s on 16 vCPUs (Intel Xeon).", "rev-vdW-DF2 single point on a slab in our DFT code, with a search for lower electronic states, 3 runs (90 to 94 atoms): 31 to 826 s each on 16 vCPUs (AMD EPYC, Intel Xeon).", "r²SCAN+rVV10 single point on a slab in our DFT code, with a search for lower electronic states, 2 runs (90 to 94 atoms): 119 to 302 s each on 16 vCPUs (AMD EPYC, Intel Xeon).", "optB88-vdW single point on a slab in our DFT code, with a search for lower electronic states, 2 runs (90 to 94 atoms): 33 to 43 s each on 16 vCPUs (AMD EPYC).", "RPBE single point on a slab in our DFT code, with a search for lower electronic states, 2 runs (90 to 94 atoms): 44 to 52 s each on 16 vCPUs (AMD EPYC, Intel Xeon).", "searches for saddles and their ends with a learned potential, and not DFT (94 atoms): 45 s on one shared H100.", "rev-vdW-DF2 force constants of an adsorbate by finite differences in our DFT code (94 atoms): 592 s on 16 vCPUs (Intel Xeon)."]}